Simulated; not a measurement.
{"formula": "K2Sb(SO4)F3", "space_group": "P2_12_12_1", "property": "electric field gradients and quadrupole couplings", "method": {"name": "r²SCAN", "program": "dft", "known_error": "In our tests on 74 crystals, 83 quadrupole couplings of various elements lay typically 10% from the measured ones, and within 25% four times in five, though small ones can be far off."}, "notes": ["The gradients are for atoms at rest. Vzz is the tensor's principal value of largest size. A coupling is the size of eQVzz/h, for the isotope's tabulated quadrupole moment Q (Stone, IAEA, INDC(NDS)-0833, 2021). A site's number counts its element's sites in the structure's order.", "Spin–orbit coupling is left out, which can move the gradients at and beside Sb. In our tests it moved some heavy elements' by next to nothing, and Bi's in Bi₂Se₃ by over half.", "The remaining notes are on the crystal's structure and ground state.", "The gap in r²SCAN is typically 20 to 30% too narrow, by our tests."], "caution": "Some of these results are doubtful; see the notes after them.", "structure": {"cell": {"a": 5.675, "b": 9.027, "c": 14.023}, "sites": [["K", "4a", 0.004, 0.0007, 0.1886], ["K", "4a", 0.0213, 0.8178, 0.8873], ["Sb", "4a", 0.0295, 0.4432, 0.0236], ["S", "4a", 0.0299, 0.7041, 0.6597], ["O", "4a", 0.0824, 0.62, 0.5694], ["O", "4a", 0.0837, 0.348, 0.8688], ["O", "4a", 0.1351, 0.1184, 0.7824], ["O", "4a", 0.2505, 0.7339, 0.7112], ["F", "4a", 0.0493, 0.5959, 0.1284], ["F", "4a", 0.2128, 0.0781, 0.5355], ["F", "4a", 0.2422, 0.5828, 0.9599]], "relaxed_in": "r²SCAN", "starting_structure": "a measured one from the Crystallography Open Database"}, "values": {"sites": {"K1": {"Vzz_1e21_V_per_m2": -1.55, "asymmetry": 0.32, "isotope": "39K", "quadrupole_coupling_size_MHz": 2.26, "highest_NQR_line_MHz": 1.15}, "K2": {"Vzz_1e21_V_per_m2": -0.87, "asymmetry": 0.36, "isotope": "39K", "quadrupole_coupling_size_MHz": 1.27, "highest_NQR_line_MHz": 0.648}, "Sb": {"Vzz_1e21_V_per_m2": -32.5, "asymmetry": 0.1, "Vzz_axis": "at 27° to its shortest bond (to F)", "isotope": "121Sb", "quadrupole_coupling_size_MHz": 427, "highest_NQR_line_MHz": 128}, "S": {"Vzz_1e21_V_per_m2": -2.2, "asymmetry": 0.96, "isotope": "33S", "quadrupole_coupling_size_MHz": 3.68, "highest_NQR_line_MHz": 2.11}, "O1": {"Vzz_1e21_V_per_m2": 13.3, "asymmetry": 0.21, "isotope": "17O", "quadrupole_coupling_size_MHz": 8.23, "highest_NQR_line_MHz": 2.45}, "O2": {"Vzz_1e21_V_per_m2": 13.4, "asymmetry": 0.29, "isotope": "17O", "quadrupole_coupling_size_MHz": 8.29, "highest_NQR_line_MHz": 2.45}, "O3": {"Vzz_1e21_V_per_m2": 12.6, "asymmetry": 0.12, "isotope": "17O", "quadrupole_coupling_size_MHz": 7.82, "highest_NQR_line_MHz": 2.34}, "O4": {"Vzz_1e21_V_per_m2": 12.9, "asymmetry": 0.07, "isotope": "17O", "quadrupole_coupling_size_MHz": 8.01, "highest_NQR_line_MHz": 2.4}, "F1": {"Vzz_1e21_V_per_m2": 9.38, "asymmetry": 0.15}, "F2": {"Vzz_1e21_V_per_m2": 9.66, "asymmetry": 0.12}, "F3": {"Vzz_1e21_V_per_m2": 12.9, "asymmetry": 0.05}}}, "ground_state": {"method": "r²SCAN", "program": "dft", "energy_above_hull_meV_per_atom": 0, "magnetic_order": "none"}, "notes_on_the_results": {"notes": ["Among the atoms of Sb, Vzz lies along 4 different directions.", "By Löwdin's projections, Sb's p orbital along the axis of Vzz holds 0.68 electrons, and the two across it 0.45 each on average. These counts move charge from anions to cations, so they compare only between sites with like neighbours, and to about 0.03 electron. In our tests such counts followed large changes of a gradient, but not always those of about 10%.", "Where the asymmetry is near 1, Vzz's sign and axis say little."]}, "run_times": {"this_property": ["r²SCAN single point with electric field gradients (44 atoms, 60 k-points): 40 s on 16 vCPUs (AMD EPYC).", "r²SCAN single point (44 atoms, 60 k-points): 54 s on 16 vCPUs (AMD EPYC).", "Together these used 25 vCPU-minutes."]}}